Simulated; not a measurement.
{"formula": "ZrSnSe3", "space_group": "Pnma", "property": "relaxed structure and formation energy", "method": {"name": "r²SCAN+rVV10", "program": "dft", "known_error": "On crystals of molecules or chains in our tests, it missed measured formation enthalpies by 0.07 eV per atom and volumes by 3% on average. Its competing phases and elements may have used any of our builds. Put on one zero, their energies agreed within 0.13 meV per atom in nine of ten, but about one magnetic run in fifty ended in another state."}, "notes": ["A learned potential took the relaxation's first steps, and DFT finished it. No distortion of lower symmetry was looked for, except any that an order of spins or orbitals brings, so the crystal may be unstable against one.", "The values with spin–orbit coupling rest on a further run, with no atom moved. All the others leave it out.", "The hull is built from a list of measured and predicted phases of these elements, in the same method. Most of those were relaxed by a learned potential and then loosely by DFT, which in a few left the potential's cell as it was.", "In our tests the cohesive energies of 22 transition metals missed by 0.4 eV per atom on average, and a compound carries its elements' errors in proportion.", "A label such as Se1 counts that element's sites, in the structure's order.", "The formation energy is relative to ω-Zr (lower in r²SCAN+rVV10 than its usual form), grey Sn and trigonal Se.", "Our list of phases has no other structure of this formula, so none was compared."], "caution": "Some of these results are doubtful; see the notes after them.", "structure": {"cell": {"a": 9.707, "b": 3.859, "c": 14.479}, "sites": [["Zr", "4c", 0.159, 0.25, 0.049], ["Sn", "4c", 0.0509, 0.25, 0.6657], ["Se", "4c", 0.0148, 0.25, 0.8898], ["Se", "4c", 0.1705, 0.25, 0.4885], ["Se", "4c", 0.2673, 0.25, 0.2187]], "relaxed_in": "r²SCAN+rVV10", "before_relaxation": {"source": "a calculated one from the Alexandria database", "space_group": "Pnma", "cell": {"a": 9.985, "b": 3.888, "c": 14.754}, "sites": [["Zr", "4c", 0.1552, 0.25, 0.047], ["Sn", "4c", 0.0598, 0.25, 0.659], ["Se", "4c", 0.0129, 0.25, 0.89], ["Se", "4c", 0.1771, 0.25, 0.4853], ["Se", "4c", 0.2639, 0.25, 0.2143]]}}, "values": {"formation_energy_eV_per_atom": -1.135, "energy_above_hull_meV_per_atom": 0, "cohesive_energy_eV_per_atom": 4.65, "band_gap_eV": 0.88, "gap_is_direct": true, "least_direct_gap_eV": 0.88, "density_g_per_cm3": 5.47, "volume_Å3_per_atom": 27.12, "magnetic_order": "none", "formation_energy_with_spin_orbit_eV_per_atom": -1.131, "band_gap_with_spin_orbit_eV": 0.85, "least_direct_gap_with_spin_orbit_eV": 0.85, "dimensions_of_bonding": 1, "is_polar": false, "nearest_neighbours_Å": {"Zr–Se": 2.67, "Sn–Se": 2.72}, "neighbours": {"Zr": "6 Se at 2.67 to 2.71 Å [ZrSe₆ octahedron, angles 87 to 93°]", "Sn": "4 Se (2 at 2.72, 1 at 2.82 and 1 at 3.26 Å) [SnSe₄, all to one side, with angles of 78, 89, 90 and 162°; 2 more Se at 3.65 Å]", "Se1": "3 Zr (1 at 2.70 and 2 at 2.71 Å) and 1 Sn at 3.26 Å", "Se2": "2 Zr at 2.69 Å and 1 Sn at 2.82 Å", "Se3": "1 Zr at 2.67 Å and 2 Sn at 2.72 Å"}, "shortest_distances_of_other_pairs_Å": {"Zr–Sn": 3.81, "Zr–Zr": 3.86, "Sn–Sn": 3.86}, "lowest_mixture_of_other_formulas": [{"formula": "ZrSe2", "space_group": "P-3m1", "share_of_atoms": 0.6, "formation_energy_eV_per_atom": -1.57, "structure_is_from": "the Materials Project"}, {"formula": "SnSe", "space_group": "Pnma", "share_of_atoms": 0.4, "formation_energy_eV_per_atom": -0.478, "structure_is_from": "the Materials Project"}], "energy_above_that_mixture_meV_per_atom": -2}, "measured": ["Measured: band gap 1.07 eV (orthorhombic needle-like phase, powder, diffuse reflectance).", "Measured: band gap 1.0 eV (orthorhombic needle-like phase, single crystal, 300 K, spectroscopic ellipsometry)."], "notes_on_the_results": {"notes": ["Through its 6 Se, Zr shares edges with 4 Zr and 2 Sn, and corners with 3 Sn. Through its 4 Se, Sn shares edges with 2 Zr, and corners with 3 Zr and 2 Sn (Sn–Se–Sn 90°).", "The strongest bonds, judged by their lengths, form chains, and the shortest contact between those is Sn–Se at 3.26 Å.", "No moments survive from a start with parallel spins.", "The band gap is direct, at a point near k = (0.22, 0, 0). Here k is in the reciprocal axes of the conventional cell.", "At its size, the gap in r²SCAN+rVV10 is typically 20 to 40% too narrow, by our tests, and can be under half the real one."]}, "run_times": {"relaxation_and_ground_state": ["The learned potential PET-MAD, first guess at the structure, which DFT may not use (20 atoms): 16 s on 4 vCPUs (AMD EPYC).", "r²SCAN+rVV10 single point, 2 runs (20 atoms, 20 k-points): 16 s and 29 s (spin-polarised) on 4 vCPUs (AMD EPYC).", "r²SCAN+rVV10 relaxation, 2 runs (20 atoms): 15 s (72 k-points, 2 steps) and 19 s (20 k-points, 8 steps) on 16 vCPUs (AMD EPYC).", "r²SCAN+rVV10 single point with band energies, 2 runs (20 atoms, 48 k-points): 11 s (bands at 9 k-points) and 25 s (bands at 78 k-points) on 16 vCPUs (AMD EPYC).", "r²SCAN+rVV10+SOC single point with band energies (20 atoms, 20 k-points, bands at 13 k-points): 31 s on 16 vCPUs (AMD EPYC).", "Together these used 31 vCPU-minutes."]}}